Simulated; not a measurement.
{"formula": "MnNi2Au", "space_group": "P4/mmm", "property": "Mössbauer parameters", "of": {"nucleus": "197Au"}, "method": {"name": "r²SCAN", "program": "dft", "known_error": "Those of linear gold(I) were 11 to 38% too small, and those of square-planar gold(III) up to 1.9 mm/s off, most of all where the measured one is near zero. These runs use the DFT code's usual PAW data, as the ground state did."}, "notes": ["The hyperfine field rests on the calculated magnetic order, leaves out its orbital and dipolar parts, which can be as large, and isn't given as a value. It has hardly been tested at this nucleus, and may be several times off.", "Spin–orbit coupling is left out, which can move the gradients at and beside Au. In our tests it moved some heavy elements' by next to nothing, and Bi's in Bi₂Se₃ by over half.", "The gradients are those of the magnetic state, whose order, uneven filling of the orbitals or slight distortion can give a site a gradient or an asymmetry that the structure's symmetry forbids.", "The line was fitted to shifts from −1.47 to +2.45 mm/s, so one outside that range may be further off.", "The remaining notes are on the crystal's structure and ground state.", "r²SCAN can give a metal moments that are too large, or that the real one lacks, and can choose the wrong order."], "values": {"sites": {"Au": {"isomer_shift_mm_per_s": null, "quadrupole_splitting_mm_per_s": 0.15, "Vzz_1e21_V_per_m2": 1.39, "asymmetry": 0, "Vzz_axis": "along c", "contact_hyperfine_field_T": null}}}, "structure": {"cell": {"a": 3.79, "c": 3.633}, "sites": [["Mn", "1a", 0, 0, 0], ["Ni", "2e", 0, 0.5, 0.5], ["Au", "1c", 0.5, 0.5, 0]], "relaxed_in": "r²SCAN", "starting_structure": "a calculated one from the Alexandria database"}, "ground_state": {"method": "r²SCAN", "program": "dft", "energy_above_hull_meV_per_atom": 43, "magnetic_order": "ferromagnetic"}, "notes_on_the_results": {"notes": ["The parameters are for atoms at rest. Velocities are for the γ ray of 77.3 keV. The splitting has the sign of eQVzz, for the ground level's tabulated quadrupole moment Q of +547 mb (Stone, IAEA, INDC(NDS)-0833, 2021).", "At Au the isomer shift comes out as +3.92 mm/s.", "At Au the calculation gives a contact hyperfine field of −132.0 T, counted as positive along the crystal's net spin moment.", "By Löwdin's projections in the DFT code, Au's d orbitals hold 9.62 electrons, and dxy + dx²−y² − (dxz + dyz)/2 − dz² is 0.00, with z along the axis of Vzz. These counts move charge from anions to cations, so they compare only between sites with like neighbours, and to about 0.03 electron. A positive imbalance makes Vzz more positive, but uneven p orbitals, which aren't counted, often outweigh it.", "The isomer shift is against a source in Pt, from the density at the nucleus by a straight line that is fitted to the measured shifts of 12 sites. It misses those by nearly a fifth of their range, so the shift isn't given as a value."]}, "run_times": {"this_property": ["r²SCAN single point with electric field gradients (4 atoms, 18,522 k-points, spin-polarised): 65 s on 16 vCPUs (Intel Xeon).", "r²SCAN single point with electric field gradients on a coarser k-mesh as a check (4 atoms, 7,200 k-points, spin-polarised): 97 s on 4 vCPUs (Intel Xeon).", "r²SCAN single point (4 atoms, 3,888 k-points, spin-polarised): 1.8 min on 4 vCPUs (AMD EPYC).", "Together these used 31 vCPU-minutes."]}}